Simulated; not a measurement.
{"formula": "CeRhAl", "space_group": "Pnma", "property": "magnetic ground state among collinear orders", "method": {"name": "r²SCAN", "program": "dft", "known_error": "On compounds of Ce, Yb and the actinides in our tests, it told rightly whether a magnet has a net moment or is an antiferromagnet in 29 of 41, and gave moments to 30 of 43 that have no magnetic order. Its competing phases and elements may have used any of our builds. Put on one zero, their energies agreed within 0.13 meV per atom in nine of ten, but about one magnetic run in fifty ended in another state."}, "notes": ["The moments are spins alone, and a site's is that within a sphere whose radius is about 0.4 of its atom's shortest bond.", "A label such as Ce1 counts that element's sites, in the structure's order.", "The polarisation is averaged over about 0.1 eV.", "r²SCAN leaves the 4f electron of trivalent Ce at the Fermi level, which can make an insulator a metal. A partly filled 4f shell has several states in r²SCAN, and a calculation can end in one that is up to 0.1 eV per atom above the lowest.", "r²SCAN can give a metal moments that are too large, or that the real one lacks, and can choose the wrong order.", "The moment on Ce is the spin alone, without the orbital moment, which opposes the spin and is usually larger."], "caution": "Some of these results are doubtful; see the notes after them.", "structure": {"cell": {"a": 7.108, "b": 4.236, "c": 15.767}, "sites": [["Ce", "4c", 0.026, 0.25, 0.2201], ["Ce", "4c", 0.1536, 0.25, 0.4403], ["Rh", "4c", 0.2114, 0.25, 0.0777], ["Rh", "4c", 0.2664, 0.25, 0.8174], ["Al", "4c", 0.0069, 0.25, 0.9392], ["Al", "4c", 0.1481, 0.25, 0.6499]], "relaxed_in": "r²SCAN", "starting_structure": "a calculated one from the Materials Project"}, "values": {"magnetic_order": "ferromagnetic", "kind_of_order_is_decided_in_this_method": false, "net_moment_μB_per_formula_unit": 0.7, "magnetisation_T": 0.14, "site_moments_μB": {"Ce1": 0.35, "Ce2": 0.84, "Rh2": -0.04}, "spin_polarisation_at_fermi_level_percent": 37, "list_of_orders": [{"order": "parallel spins", "energy_meV_per_magnetic_atom": 0}, {"order": "spins opposed in all of the Ce2–Ce2 pairs at 3.58 Å, none of the Ce1–Ce2 pairs at 3.66 Å and half of the Ce2–Ce2 pairs at 6.98 Å", "energy_meV_per_magnetic_atom": 1.2}, {"order": "spins opposed in half of the Ce2–Ce2 pairs at 3.58 Å, none of the Ce1–Ce2 pairs at 3.66 Å and half of the Ce2–Ce2 pairs at 6.98 Å (0.3 to 0.8 μB on only 3/4 of the Ce)", "energy_meV_per_magnetic_atom": 1.8}]}, "ground_state": {"method": "r²SCAN", "program": "dft", "energy_above_hull_meV_per_atom": 0}, "notes_on_the_results": {"notes": ["By their coarse meshes of k-points, the list's energies can be several meV off.", "The magnetic order is undecided, since the lowest states are too close to rank with confidence. One of them has opposed spins and no net moment, and the values are for another.", "This is the lowest state found from 50 collinear starts. The list's distances and energies, per magnetic atom, are from rougher runs with fewer k-points, on the structure relaxed from parallel spins. With the full k-points, and relaxed only where that promised a gain, the best other state (spins opposed in half of the Ce2–Ce2 pairs at 3.58 Å, 1/3 of Ce1–Ce2 at 3.66 Å and half of Ce2–Ce2 at 6.98 Å) lies 2.2 meV per magnetic atom higher. The list leaves out further states, from +2.4 up. The atoms that count as magnetic here are half of the Ce."]}}